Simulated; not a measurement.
{"formula": "Cu2SnTe3", "space_group": "Imm2", "property": "phonon-limited electrical resistivity", "method": {"name": "An attempt at harmonic phonons and their coupling to the electrons by linear response in PBEsol, with spin–orbit coupling, and then at the Boltzmann equation, whose result our own script scales to the converged plasma energy", "program": "dft"}, "notes": ["The second relaxation and the linear response have no dispersion forces.", "The second relaxation has no spin–orbit coupling.", "It's in PBEsol since the DFT code's linear response in r²SCAN doesn't take spin–orbit coupling.", "The remaining notes are on the crystal's structure and ground state.", "r²SCAN+rVV10 puts Cu's and Ag's filled d levels too high, so such a compound's gap is typically 0.6 to 1.1 eV too narrow, and can close."], "caution": "Some of these results are doubtful; see the notes after them.", "structure": {"cell": {"a": 4.338, "b": 12.914, "c": 6.046}, "sites": [["Cu", "4d", 0, 0.3299, 0], ["Sn", "2a", 0, 0, 0.0269], ["Te", "2b", 0, 0.5, 0.2203], ["Te", "4d", 0, 0.1801, 0.2777]], "relaxed_in": "r²SCAN+rVV10", "starting_structure": "a calculated one from the Materials Project"}, "values": {"resistivity_300K_microohm_cm": null}, "ground_state": {"method": "r²SCAN+rVV10", "program": "dft", "energy_above_hull_meV_per_atom": 18, "magnetic_order": "none"}, "notes_on_the_results": {"notes": ["No value is given. It is a semimetal or a poor metal, with a plasma energy of 1.3 eV in PBEsol, whose few carriers depend too much on the functional and the mesh.", "The run's numbers follow all the same. They may be far off.", "The DFT code relaxed the crystal again in PBEsol, where its volume is 1.0% smaller. Linear response gave its harmonic phonons and their coupling to the electrons, with spin–orbit coupling, on a mesh that stands for a supercell 13 Å wide. The electrons' smearing of 0.4 eV, with which the phonons were calculated, can hide a weak charge-density wave. For the sums over the Fermi surface, the phonons and their coupling were interpolated onto a much denser mesh.", "By the Boltzmann equation, phonons give a perfect crystal 71.0 μΩ cm at 300 K, as the inverse of its mean conductivity. It is 54.7 along a, 90.6 along b and 77.1 along c.", "Carriers, in PBEsol: a plasma energy of 1.26 eV, 0.11 states per eV per atom at the Fermi level, and a root mean square speed of 0.39 × 10⁶ m/s. The plasma energy is a root mean square over directions. It is 1.43 along a, 1.10 along b and 1.22 along c.", "Scattering: λ = 0.10, and λ_tr = 0.10 with each collision counted by how much it turns the current. Half of λ_tr comes from phonons under 7.1 meV. The lifetime, by Drude's formula, is 43.5 fs.", "In μΩ cm, the resistivity is 1207 λ_tr over the square of the plasma energy in eV, times 0.98 for how fully 300 K excites the phonons, and times 0.94 for the rest: the current favours the states that scatter least, and the bands change within kT of the Fermi level. With only the temperature and the phonons' excitation changed, as in Ziman's formula, it rises by 0.346% per K at 300 K, and falls to 15 μΩ cm at 77 K, where that formula errs high. Half of the resistivity at 77 K comes from phonons under 6.0 meV.", "The mean free path, weighted by the current, is 19.3 nm. A square wire 8 nm wide along c, the best of three directions at right angles, would have 168 μΩ cm, if its walls scatter every electron diffusely. That isn't converged, so it isn't among the values.", "By Drude's formula, the resistivity is scaled from the plasma energy on the Fermi surface's mesh to the converged one. The mean free path isn't scaled, and its change with the mesh isn't given. With an eighth of the points on the mesh for the Fermi surface, the resistivity comes out 12% higher, and changes by up to 17% along single directions, and the wire's differs by 31%. That is usually mostly the coarser mesh's own error, and no error bar. The full mesh's density of states is within 3% of the converged one. The phonons' own mesh wasn't refined. The phonons were calculated directly at none of the wavevectors that would double the primitive cell, so an instability there could be missed. The usual correction of the interpolated phonons, from the Fermi surface's mesh, couldn't be had, so they are interpolated plainly, which can put λ a fifth or more off."], "on_the_method": {"known_error": "In our tests on 16 heavy metals it gave 0.6 to 1.3 times the measured resistivities, and typically 0.85 times. Those runs had passed the checks that this one failed."}}, "run_times": {"this_property": ["PBEsol single point, 2 runs (6 atoms): 7 s (72 k-points) and 24 s (540 k-points) on 4 vCPUs (AMD EPYC).", "PBEsol relaxation (6 atoms, 240 k-points, 6 steps): 23 s on 4 vCPUs (AMD EPYC).", "PBEsol+SOC DFPT electron–phonon coupling with its ground state, Boltzmann resistivity and Eliashberg equations (6 atoms, 243 k-points, 9-point q-mesh, 4,608-point fine k- and q-mesh): 2.6 h on 60 vCPUs (Intel Xeon).", "Together these used 158 vCPU-hours."]}}